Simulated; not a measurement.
{"formula": "B6P", "space_group": "R-3m", "property": "the elastic constants, and the bulk, shear and Young's moduli, in HSE06+D3", "method": {"name": "small strains in HSE06, starting from the crystal as relaxed in HSE06+D3", "program": "dft", "run_in": "HSE06+D3", "as_run": ["The DFT code strained the relaxed crystal in HSE06+D3. Its stresses are corrected for a coarse k-mesh by runs of r²SCAN+rVV10."], "in_general": "The crystal is relaxed in HSE06, with D3 dispersion if its ground state is in HSE06+D3 or has layers, chains or molecules, and strained slightly along each independent direction, in its magnetic order. Each cell's atoms are relaxed on a coarse k-mesh, and r²SCAN's change of stress on a fine one corrects for that, except in magnetic, correlated or nearly gapless insulators. The moduli are Hill's means at 0 K. The DFT code relaxes the crystal and each strained cell's atoms, and gives the stresses. Our own scripts combine them and fit the constants."}, "notes": ["The DFT code strained the relaxed crystal in HSE06+D3. Its stresses are corrected for a coarse k-mesh by runs of r²SCAN+rVV10."], "values": {"bulk_modulus_in_HSE06+D3_in_GPa": 219, "shear_modulus_in_HSE06+D3_in_GPa": 210, "Young's_modulus_in_HSE06+D3_in_GPa": 477}, "structure": {"cell": {"a": 5.928, "c": 11.698}, "sites": [["B", "18h", 0.1043, 0.8957, 0.3823], ["B", "18h", 0.1556, 0.8444, 0.5284], ["P", "6c", 0, 0, 0.0948]], "relaxed_in": "HSE06+D3", "starting_structure": "a calculated one from the Materials Project"}, "notes_on_the_results": {"notes": ["Elastic constants in GPa (atoms relaxed under strains of about 1%, x along a and y in the plane of a and b): C₁₁ = 517, C₁₂ = 97.9, C₁₃ = 77.9, C₃₃ = 439, C₄₄ = 217, C₁₄ = −6.6.", "A polycrystal, by Hill's mean: bulk modulus 219 GPa, shear modulus 210 GPa, Young's modulus 477 GPa, Poisson's ratio 0.14.", "Held at HSE06+D3's lattice and not its own, and with its atoms relaxed, r²SCAN+rVV10 gives a bulk modulus of 229 GPa and a shear modulus of 210 GPa."]}, "run_times": {"this_calculation": ["r²SCAN+rVV10 relaxation in a fixed cell for the elastic constants, 5 runs (14 atoms, 175 k-points): from 3 s (4 steps) to 12 s (5 steps) on 16 vCPUs, summing to 30 s.", "HSE06+D3 relaxation in a fixed cell for the elastic constants, 4 runs (14 atoms, 50 k-points, 3 steps): 6 to 16 s each on 16 vCPUs, summing to 44 s.", "r²SCAN+rVV10 single point for the elastic constants, 8 runs (14 atoms): from 3 s (50 k-points) to 4 s (175 k-points) on 4 vCPUs (AMD EPYC), summing to 28 s.", "Together these used 22 vCPU-minutes."]}}